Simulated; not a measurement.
{"formula": "KH7C3O3", "space_group": "C2/m", "property": "relaxed structure and formation energy", "method": {"name": "r²SCAN+rVV10", "program": "dft", "known_error": "On molecular and organic crystals with hydrogen in our tests, none with a Hubbard U, it put 14 formation energies 0.1 eV per atom below their measured enthalpies, and made volumes 5% too small, on average. Its competing phases and elements may have used one too. Put on one zero, their energies agreed within 0.13 meV per atom in nine of ten, but about one magnetic run in fifty ended in another state."}, "notes": ["The hull is built from a list of measured and predicted phases of these elements, in the same method. Most of those were relaxed by a learned potential and then loosely by DFT, which in a few left the potential's cell as it was.", "The formation energy leaves out zero-point energy, which matters with so much hydrogen.", "An organic compound can lie far above the hull and still keep, since its bonds change only over high barriers.", "A label such as H1 counts that element's sites, in the structure's order.", "The formation energy is relative to bcc K, H₂ molecules, graphite and O₂ molecules.", "Our list of phases has no other structure of this formula, so none was compared.", "The gap in r²SCAN+rVV10 is typically 20 to 30% too narrow, by our tests."], "structure": {"cell": {"a": 7.339, "b": 7.347, "c": 8.872, "beta": 92.93}, "sites": [["K", "4i", 0.213, 0, 0.4367], ["H", "4i", 0.3718, 0, 0.9247], ["H", "8j", 0.0129, 0.3215, 0.6821], ["H", "8j", 0.0893, 0.1648, 0.9035], ["H", "8j", 0.2249, 0.2107, 0.1624], ["C", "4i", 0.2988, 0, 0.8116], ["C", "8j", 0.1834, 0.1732, 0.8108], ["O", "4i", 0.4205, 0, 0.6956], ["O", "8j", 0.0863, 0.2022, 0.6709]], "relaxed_in": "r²SCAN+rVV10", "before_relaxation": {"source": "a measured one from the Crystallography Open Database", "space_group": "C2/m", "cell": {"a": 7.551, "b": 7.263, "c": 9.067, "beta": 93.42}, "sites": [["K", "4i", 0.2068, 0, 0.4407], ["H", "4i", 0.3665, 0, 0.9046], ["H", "8j", 0.025, 0.304, 0.682], ["H", "8j", 0.0958, 0.1671, 0.8871], ["H", "8j", 0.2396, 0.2186, 0.1682], ["C", "4i", 0.2919, 0, 0.8097], ["C", "8j", 0.1812, 0.1754, 0.8086], ["O", "4i", 0.4099, 0, 0.6948], ["O", "8j", 0.0862, 0.2076, 0.6709]]}}, "values": {"formation_energy_eV_per_atom": -0.694, "energy_above_hull_meV_per_atom": 167, "cohesive_energy_eV_per_atom": 4.19, "band_gap_eV": 4.39, "gap_is_direct": false, "least_direct_gap_eV": 4.85, "density_g_per_cm3": 1.81, "volume_Å3_per_atom": 8.53, "magnetic_order": "none", "dimensions_of_bonding": 2, "is_polar": false, "nearest_neighbours_Å": {"H–O": 1.04, "H–C": 1.1, "C–O": 1.4, "K–O": 2.69}, "neighbours": {"K": "8 O at 2.69 to 2.99 Å", "H1, H3 and H4": "1 C at 1.10 to 1.11 Å", "H2": "1 O at 1.04 Å, facing 1 O at 1.48 Å (O–H···O 176°)", "C1": "1 H at 1.11 Å, 1 O at 1.40 Å and 2 C at 1.53 Å", "C2": "2 H at 1.10 Å (106° apart), 1 O at 1.42 Å and 1 C at 1.53 Å (O–C–C 113°)", "O1": "1 C at 1.40 Å and 2 K at 2.69 and 2.99 Å", "O2": "1 H at 1.04 Å, 1 C at 1.42 Å and 3 K (1 at 2.75, 1 at 2.78 and 1 at 2.83 Å)"}, "shortest_distances_of_other_pairs_Å": {"K–K": 3.37}, "lowest_mixture_of_other_formulas": [{"formula": "K4(CO3)2·3H2O", "space_group": "C2/c", "share_of_atoms": 0.375, "formation_energy_eV_per_atom": -1.595, "structure_is_from": "the Materials Project"}, {"formula": "CH4", "space_group": "I-43m", "share_of_atoms": 0.357, "formation_energy_eV_per_atom": -0.258, "structure_is_from": "the Materials Project"}, {"formula": "H2O", "space_group": "R-3", "share_of_atoms": 0.161, "formation_energy_eV_per_atom": -1.067, "structure_is_from": "the Materials Project"}, {"formula": "C", "share_of_atoms": 0.107}], "energy_above_that_mixture_meV_per_atom": 167}, "measured": ["Measured at 173 K: a = 7.551 Å, b = 7.263 Å, c = 9.067 Å and β = 93.42° (Schatte et al., Acta Crystallographica E, 2011; COD 2229172). The relaxed volume is 3.8% smaller. In the measured cell, the relaxed fractional coordinates put every atom but H within 0.08 Å of its measured place, and every H within 0.19 Å. A measured place of H is often rough, above all where it was found with X-rays, which hardly see H and put it too near the atom that it is bonded to.", "Measured: volume 8.87 Å³/atom (173 K, diffraction)."], "notes_on_the_results": {"notes": ["DFT reaches this structure both by itself and after a learned potential has taken the relaxation's first steps. No distortion of lower symmetry was looked for, except any that an order of spins or orbitals brings, so the crystal may be unstable against one.", "The strongest bonds, judged by their lengths, form layers, and the shortest contact between those is H–H at 2.21 Å. Between atoms other than H it is C–C at 3.63 Å.", "No moments survive from a start with parallel spins.", "The band gap is indirect, from the zone-boundary point k = (0, 1, 0) to Γ. The least direct gap lies at Γ. Here k is in the reciprocal axes of the conventional cell."]}, "run_times": {"relaxation_and_ground_state": ["r²SCAN+rVV10 single point, 2 runs (28 atoms, spin-polarised): 5 s (36 k-points) and 8 s (48 k-points) on 16 vCPUs (AMD EPYC).", "r²SCAN+rVV10 relaxation, 4 runs (28 atoms): from 10 s (30 k-points, 9 steps) to 16 s (36 k-points, 12 steps) on 16 vCPUs (AMD EPYC), summing to 47 s.", "r²SCAN+rVV10 single point with band energies, 2 runs (28 atoms, 36 k-points): 6 s (bands at 10 k-points) and 7 s (bands at 88 k-points) on 16 vCPUs (AMD EPYC).", "Together these used 19 vCPU-minutes."]}}